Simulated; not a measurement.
{"material": "CrB on AlGaAs₂(001)", "family": "metallic compounds on III–V and II–VI semiconductors", "design": {"semiconductor": "AlGaAs2", "face": "(001)", "contact": "CrB"}, "name": "CrB on AlGaAs₂(001)", "semiconductor": "AlGaAs2", "semiconductor_face": "(001)", "contact": "CrB", "contact_structure": "relaxed from COD 9008948", "contact_space_group": "Cmcm", "spin": "none, so any magnetic order is left out", "terminating_element": null, "segregated_element": null, "method": "Periodic cells of alternating semiconductor and contact, each with two interfaces and its own orientation of the contact, which takes the strain. The learned potential PET-MAD chose each cell's endings and arrangement. Our DFT code then relaxed all but the semiconductor's middle in r²SCAN (PAW, 480 eV). A barrier joins r²SCAN's Fermi level to the bulk's HSE06 band edges through the electrostatic potential in that middle, with spin–orbit coupling in the valence edge. It and the interface energy are means of the cell's two interfaces. The interface energy is against the bulk semiconductor and the strained contact, whose strain energy is the learned potential's, at the chemical potentials given, which are in the middle of any range that is left free, and against the pure element for any added atoms. That with no reservoir has each cell at the potentials that favour it least, of those that the two crystals allow with the difference between the two mixed elements held as given. A relaxation has settled once its forces are under 0.12 eV/Å and the next step promises under 0.03 eV, or once they are under 0.35 eV/Å and two steps have gained under 0.03 eV.", "check_against_measurements": {"summary": "This method failed its comparison with measurements on such contacts. Against 47 published barriers of cleanly laid contacts on III–V crystals, nearly all pure metals and two on an antimony-covered face, it was 0.30 eV off (root mean square), and 0.19 eV too low on average. The difference between two contacts on one crystal was 0.22 eV off, which is worse than the 0.17 eV of predicting none, though the difference between two semiconductors under one metal did beat that. These compounds, the ordered alloys and interface energies are unchecked. So these values are this method's, and aren't known to be a real contact's.", "properties": {}}, "notes": ["arsenic's chemical potential is against its layers as r²SCAN relaxed them, which lie much further apart than in grey arsenic", "every interface is clean and at 0 K; the search lets the outer 3 to 4 Å of each crystal mix, which for a reactive metal can take up most or all of the contact, as that may be only 11 Å thick", "the search is short and can miss the lowest arrangement, and the barriers have no image lowering or band bending", "the k-mesh is shifted to leave out the zone's centre, so states at a band's very edge aren't sampled; a negative barrier means that the Fermi level lies in the band, and its size is rough", "VASP supplied the band edges' small steps from the k-mesh to the true extrema, and the spin–orbit shift", "the two mixed elements' chemical potentials differ as the energies of formation of AlAs and GaAs do, or as nearly as the contact allows", "AlGaAs₂ is an ordered crystal, which stands for the alloy with equal parts", "a parent compound's calculated gap is 0.2 to 0.4 eV too narrow, so this crystal's is probably narrower than the real alloy's"], "caution": "Some of these results are doubtful; see the notes after them.", "electron_barrier_eV": 0.72, "hole_barrier_eV": 1.02, "hse06_band_gap_eV": 1.74, "interface_energy_J_per_m2": 2.21, "interface_energy_with_no_reservoir_J_per_m2": 2.69, "values_are": "means over the cells", "cells_without_a_result": 0, "barrier_standard_error_eV": 0.21, "barrier_standard_error_is": "from these cells' scatter", "chemical_potentials_against_the_elements_eV": {"Al": -0.79, "Ga": -0.45, "As": -0.45, "Cr": -0.54, "B": -0.54}, "cells": [{"contact_face": "(010)", "contact_strains_percent": [-2.1, -2.2], "area_angstrom2": 64.5, "formula": "Al16As36B64Cr64Ga16", "electron_barrier_eV": 0.5, "hole_barrier_eV": 1.24, "interface_energy_J_per_m2": 1.94, "k_mesh": [4, 4, 1], "largest_force_eV_per_angstrom": 0.033, "relaxation_settled": true, "thickest_mixed_layer_angstrom": 0.0, "contact_atoms": 128, "contact_atoms_over_3.6_angstrom_from_the_semiconductors": 80, "structure_from_the_learned_potential": {"lattice_angstrom": [[8.029, 0.0, 0.0], [0.0, 8.029, 0.0], [-2.004, -0.011, 39.98]], "species": ["Cr", "Cr", "Cr", "Cr", "Cr", "Cr", "Cr", "Cr", "B", "B", "B", "B", "B", "B", "B", "B", "B", "B", "B", "B", "B", "B", "B", "B", "Cr", "Cr", "Cr", "Cr", "Cr", "Cr", "Cr", "Cr", "As", "As", "As", "As", "Al", "Al", "Al", "Al", "As", "As", "As", "As", "Ga", "Ga", "Ga", "Ga", "As", "As", "As", "As", "Al", "Al", "Al", "Al", "As", "As", "As", "As", "Ga", "Ga", "Ga", "Ga", "As", "As", "As", "As", "Al", "Al", "Al", "Al", "As", "As", "As", "As", "Ga", "Ga", "Ga", "Ga", "As", "As", "As", "As", "Al", "Al", "Al", "Al", "As", "As", "As", "As", "Ga", "Ga", "Ga", "Ga", "As", "As", "As", "As", "Cr", "Cr", "Cr", "Cr", "Cr", "Cr", "Cr", "Cr", "B", "B", "B", "B", "B", "B", "B", "B", "B", "B", "B", "B", "B", "B", "B", "B", "Cr", "Cr", "Cr", "Cr", "Cr", "Cr", "Cr", "Cr", "Cr", "Cr", "Cr", "Cr", "Cr", "Cr", "Cr", "Cr", "B", "B", "B", "B", "B", "B", "B", "B", "B", "B", "B", "B", "B", "B", "B", "B", "Cr", "Cr", "Cr", "Cr", "Cr", "Cr", "Cr", "Cr", "Cr", "Cr", "Cr", "Cr", "Cr", "Cr", "Cr", "Cr", "B", "B", "B", "B", "B", "B", "B", "B", "B", "B", "B", "B", "B", "B", "B", "B", "Cr", "Cr", "Cr", "Cr", "Cr", "Cr", "Cr", "Cr"], "cartesian_positions_angstrom": [[1.003, 3.009, -15.222], [1.003, 7.024, -15.222], [7.027, 1.008, -15.221], [5.017, 7.024, -15.222], [5.017, 3.009, -15.222], [3.012, 1.008, -15.221], [3.012, 5.023, -15.221], [7.027, 5.023, -15.221], [0.995, 1.015, -14.557], [0.995, 5.029, -14.557], [5.01, 1.015, -14.557], [5.01, 5.029, -14.557], [7.034, 7.016, -14.558], [7.034, 3.002, -14.558], [3.02, 7.016, -14.558], [3.02, 3.002, -14.558], [2.008, 4.016, -13.628], [2.008, 8.03, -13.628], [6.023, 8.03, -13.628], [6.023, 4.016, -13.628], [8.03, 6.024, -13.508], [8.03, 2.009, -13.508], [4.016, 6.024, -13.508], [4.016, 2.009, -13.508], [8.033, 4.016, -12.935], [8.033, 8.031, -12.935], [4.018, 4.016, -12.935], [4.018, 8.031, -12.935], [2.009, 2.009, -12.906], [6.023, 6.023, -12.906], [2.009, 6.023, -12.906], [6.023, 2.009, -12.906], [2.008, 8.033, -11.339], [6.022, 8.033, -11.339], [2.008, 4.018, -11.339], [6.022, 4.018, -11.339], [2.012, 6.026, -9.903], [6.026, 2.011, -9.902], [2.012, 2.011, -9.902], [6.026, 6.026, -9.902], [0.004, 2.013, -8.524], [0.004, 6.028, -8.524], [4.019, 6.028, -8.524], [4.019, 2.013, -8.524], [0.002, 8.035, -7.091], [4.017, 8.035, -7.091], [8.032, 4.02, -7.091], [4.018, 4.02, -7.091], [6.025, 0.0, -5.68], [6.025, 4.015, -5.68], [2.01, 0.0, -5.68], [2.01, 4.015, -5.68], [6.022, 6.022, -4.256], [6.022, 2.007, -4.256], [2.007, 6.022, -4.256], [2.007, 2.007, -4.256], [0.0, 6.022, -2.844], [0.0, 2.007, -2.844], [4.015, 6.022, -2.844], [4.015, 2.007, -2.844], [0.0, 0.0, -1.422], [0.0, 4.015, -1.422], [4.015, 0.0, -1.422], [4.015, 4.015, -1.422], [6.022, 0.0, 0.0], [6.022, 4.015, 0.0], [2.007, 0.0, 0.0], [2.007, 4.015, 0.0], [6.022, 6.022, 1.411], [6.022, 2.007, 1.411], [2.007, 6.022, 1.411], [2.007, 2.007, 1.411], [0.0, 6.022, 2.822], [0.0, 2.007, 2.822], [4.015, 6.022, 2.822], [4.015, 2.007, 2.822], [0.0, 0.0, 4.245], [0.0, 4.015, 4.245], [4.015, 0.0, 4.245], [4.015, 4.015, 4.245], [6.022, -0.003, 5.685], [6.022, 4.011, 5.685], [2.008, -0.003, 5.685], [2.007, 4.011, 5.685], [6.018, 2.004, 7.081], [6.018, 6.019, 7.08], [2.003, 6.019, 7.081], [2.003, 2.004, 7.081], [4.01, 2.0, 8.508], [4.01, 6.014, 8.507], [8.025, 6.014, 8.507], [8.025, 2.0, 8.508], [4.015, 4.007, 9.893], [8.03, 8.021, 9.893], [8.03, 4.007, 9.893], [4.015, 8.021, 9.893], [2.006, 4.005, 11.382], [6.02, 4.005, 11.382], [6.02, 8.02, 11.382], [2.006, 8.02, 11.382], [4.016, 8.02, 12.94], [4.016, 4.005, 12.94], [0.002, 4.005, 12.94], [0.002, 8.02, 12.94], [2.009, 6.011, 12.958], [6.024, 6.011, 12.958], [6.024, 1.996, 12.958], [2.009, 1.996, 12.958], [4.016, 6.011, 13.537], [8.031, 6.011, 13.538], [4.016, 1.996, 13.537], [8.031, 1.996, 13.538], [2.008, 4.003, 13.658], [6.022, 4.003, 13.658], [6.022, 8.018, 13.658], [2.008, 8.018, 13.658], [3.022, 2.991, 14.588], [7.037, 2.991, 14.588], [3.022, 7.006, 14.588], [5.01, 1.002, 14.588], [7.037, 7.006, 14.588], [5.01, 5.017, 14.588], [0.995, 5.017, 14.588], [0.995, 1.002, 14.588], [5.017, 7.013, 15.25], [5.017, 2.999, 15.25], [1.002, 2.999, 15.25], [3.016, 5.009, 15.25], [7.031, 0.994, 15.25], [1.002, 7.013, 15.25], [7.031, 5.009, 15.25], [3.016, 0.994, 15.25], [3.013, 3.001, 16.884], [1.005, 0.994, 16.884], [3.013, 7.015, 16.884], [1.005, 5.009, 16.884], [7.027, 3.001, 16.884], [5.02, 0.994, 16.884], [7.027, 7.015, 16.884], [5.02, 5.009, 16.884], [1.005, 3.0, 17.524], [7.027, 0.992, 17.524], [1.005, 7.015, 17.524], [7.027, 5.007, 17.524], [5.02, 3.0, 17.524], [3.012, 0.992, 17.524], [5.02, 7.015, 17.524], [3.012, 5.007, 17.524], [2.009, 1.996, 18.548], [8.031, 8.018, 18.548], [2.009, 6.011, 18.548], [8.031, 4.004, 18.548], [6.024, 1.996, 18.548], [4.016, 8.018, 18.548], [6.024, 6.011, 18.548], [4.016, 4.004, 18.548], [0.002, 1.997, 19.184], [6.024, 8.019, 19.184], [0.002, 6.012, 19.184], [6.024, 4.004, 19.184], [4.017, 1.997, 19.184], [2.009, 8.019, 19.184], [4.017, 6.012, 19.184], [2.009, 4.004, 19.184], [2.01, 1.997, 20.825], [0.002, 8.019, 20.825], [2.01, 6.012, 20.825], [0.003, 4.005, 20.825], [6.025, 1.997, 20.825], [4.017, 8.019, 20.825], [6.025, 6.012, 20.825], [4.017, 4.005, 20.825], [8.032, 1.996, 21.46], [6.024, 8.018, 21.46], [8.032, 6.011, 21.46], [6.024, 4.004, 21.46], [4.017, 1.996, 21.46], [2.01, 8.018, 21.46], [4.017, 6.011, 21.46], [2.01, 4.004, 21.46], [1.006, 0.993, 22.484], [7.029, 7.015, 22.484], [1.006, 5.008, 22.484], [7.029, 3.0, 22.484], [5.021, 0.993, 22.484], [3.014, 7.015, 22.484], [5.021, 5.008, 22.484], [3.014, 3.0, 22.484], [7.028, 0.993, 23.126], [5.022, 7.015, 23.126], [7.028, 5.008, 23.126], [5.022, 3.001, 23.126], [3.014, 0.993, 23.126], [1.007, 7.015, 23.126], [3.014, 5.008, 23.126], [1.007, 3.001, 23.126]]}, "structure_relaxed_in_r2scan": {"lattice_angstrom": [[8.029, 0.0, 0.0], [0.0, 8.029, 0.0], [-2.005, -0.011, 39.994]], "species": ["Cr", "Cr", "Cr", "Cr", "Cr", "Cr", "Cr", "Cr", "B", "B", "B", "B", "B", "B", "B", "B", "B", "B", "B", "B", "B", "B", "B", "B", "Cr", "Cr", "Cr", "Cr", "Cr", "Cr", "Cr", "Cr", "As", "As", "As", "As", "Al", "Al", "Al", "Al", "As", "As", "As", "As", "Ga", "Ga", "Ga", "Ga", "As", "As", "As", "As", "Al", "Al", "Al", "Al", "As", "As", "As", "As", "Ga", "Ga", "Ga", "Ga", "As", "As", "As", "As", "Al", "Al", "Al", "Al", "As", "As", "As", "As", "Ga", "Ga", "Ga", "Ga", "As", "As", "As", "As", "Al", "Al", "Al", "Al", "As", "As", "As", "As", "Ga", "Ga", "Ga", "Ga", "As", "As", "As", "As", "Cr", "Cr", "Cr", "Cr", "Cr", "Cr", "Cr", "Cr", "B", "B", "B", "B", "B", "B", "B", "B", "B", "B", "B", "B", "B", "B", "B", "B", "Cr", "Cr", "Cr", "Cr", "Cr", "Cr", "Cr", "Cr", "Cr", "Cr", "Cr", "Cr", "Cr", "Cr", "Cr", "Cr", "B", "B", "B", "B", "B", "B", "B", "B", "B", "B", "B", "B", "B", "B", "B", "B", "Cr", "Cr", "Cr", "Cr", "Cr", "Cr", "Cr", "Cr", "Cr", "Cr", "Cr", "Cr", "Cr", "Cr", "Cr", "Cr", "B", "B", "B", "B", "B", "B", "B", "B", "B", "B", "B", "B", "B", "B", "B", "B", "Cr", "Cr", "Cr", "Cr", "Cr", "Cr", "Cr", "Cr"], "cartesian_positions_angstrom": [[0.999, 3.007, -15.234], [0.999, 7.021, -15.234], [7.03, 1.009, -15.234], [5.014, 7.021, -15.234], [5.014, 3.007, -15.234], [3.016, 1.009, -15.234], [3.016, 5.024, -15.234], [7.03, 5.024, -15.234], [0.996, 1.011, -14.562], [0.996, 5.026, -14.562], [5.01, 1.011, -14.562], [5.01, 5.026, -14.562], [7.033, 7.019, -14.562], [7.033, 3.004, -14.562], [3.018, 7.019, -14.562], [3.018, 3.004, -14.562], [2.007, 4.015, -13.619], [2.007, 8.03, -13.619], [6.022, 8.03, -13.619], [6.022, 4.015, -13.619], [8.029, 6.023, -13.536], [8.029, 2.008, -13.536], [4.014, 6.023, -13.536], [4.014, 2.008, -13.536], [8.029, 4.015, -12.935], [8.029, 8.03, -12.935], [4.015, 4.015, -12.935], [4.015, 8.03, -12.935], [2.007, 2.008, -12.924], [6.022, 6.022, -12.924], [2.007, 6.023, -12.924], [6.022, 2.008, -12.924], [2.007, 8.03, -11.325], [6.022, 8.03, -11.325], [2.007, 4.015, -11.325], [6.022, 4.015, -11.325], [2.008, 6.023, -9.912], [6.022, 2.008, -9.911], [2.008, 2.008, -9.912], [6.022, 6.023, -9.911], [0.0, 2.007, -8.52], [0.0, 6.022, -8.52], [4.015, 6.022, -8.519], [4.015, 2.007, -8.519], [-0.0, 8.029, -7.097], [4.015, 8.029, -7.097], [8.029, 4.015, -7.097], [4.015, 4.015, -7.097], [6.022, 0.0, -5.673], [6.022, 4.015, -5.674], [2.007, 0.0, -5.674], [2.007, 4.015, -5.674], [6.022, 6.022, -4.256], [6.022, 2.007, -4.256], [2.007, 6.022, -4.256], [2.007, 2.007, -4.256], [0.0, 6.022, -2.844], [0.0, 2.007, -2.844], [4.015, 6.022, -2.844], [4.015, 2.007, -2.844], [0.0, 0.0, -1.422], [0.0, 4.015, -1.422], [4.015, 0.0, -1.422], [4.015, 4.015, -1.422], [6.022, 0.0, 0.0], [6.022, 4.015, 0.0], [2.007, 0.0, 0.0], [2.007, 4.015, 0.0], [6.022, 6.022, 1.411], [6.022, 2.007, 1.411], [2.007, 6.022, 1.411], [2.007, 2.007, 1.411], [0.0, 6.022, 2.822], [0.0, 2.007, 2.822], [4.015, 6.022, 2.822], [4.015, 2.007, 2.822], [0.0, 0.0, 4.245], [0.0, 4.015, 4.245], [4.015, 0.0, 4.245], [4.015, 4.015, 4.245], [6.022, -0.001, 5.666], [6.022, 4.012, 5.666], [2.007, -0.001, 5.666], [2.007, 4.012, 5.666], [6.022, 2.005, 7.086], [6.022, 6.019, 7.084], [2.007, 6.019, 7.084], [2.007, 2.005, 7.086], [4.015, 2.003, 8.503], [4.015, 6.017, 8.501], [8.03, 6.017, 8.501], [8.03, 2.003, 8.503], [4.016, 4.01, 9.902], [8.03, 8.024, 9.902], [8.03, 4.01, 9.902], [4.016, 8.024, 9.902], [2.009, 4.005, 11.349], [6.023, 4.005, 11.349], [6.023, 8.02, 11.349], [2.009, 8.02, 11.349], [4.016, 8.02, 12.966], [4.016, 4.005, 12.966], [0.002, 4.005, 12.966], [0.002, 8.02, 12.966], [2.009, 6.013, 12.957], [6.024, 6.013, 12.957], [6.024, 1.998, 12.957], [2.009, 1.998, 12.957], [4.017, 6.013, 13.561], [8.031, 6.013, 13.561], [4.017, 1.998, 13.561], [8.031, 1.998, 13.561], [2.009, 4.005, 13.642], [6.024, 4.005, 13.642], [6.024, 8.02, 13.642], [2.009, 8.02, 13.642], [3.02, 2.994, 14.588], [7.034, 2.994, 14.588], [3.02, 7.009, 14.588], [5.014, 1.002, 14.588], [7.034, 7.009, 14.588], [5.014, 5.016, 14.588], [0.999, 5.016, 14.588], [0.999, 1.002, 14.588], [5.016, 7.011, 15.26], [5.016, 2.996, 15.26], [1.001, 2.996, 15.26], [3.018, 5.014, 15.26], [7.032, 0.999, 15.26], [1.001, 7.011, 15.26], [7.032, 5.014, 15.26], [3.018, 0.999, 15.26], [3.012, 3.002, 16.872], [1.007, 0.993, 16.872], [3.012, 7.016, 16.872], [1.007, 5.008, 16.872], [7.027, 3.002, 16.872], [5.021, 0.993, 16.872], [7.027, 7.016, 16.872], [5.021, 5.008, 16.872], [1.005, 3.001, 17.53], [7.028, 0.994, 17.53], [1.005, 7.015, 17.53], [7.028, 5.009, 17.53], [5.02, 3.001, 17.53], [3.014, 0.994, 17.53], [5.02, 7.015, 17.53], [3.014, 5.009, 17.53], [2.009, 1.997, 18.551], [8.031, 8.019, 18.551], [2.009, 6.012, 18.551], [8.031, 4.005, 18.551], [6.024, 1.997, 18.551], [4.017, 8.019, 18.551], [6.024, 6.012, 18.551], [4.017, 4.005, 18.551], [0.002, 1.997, 19.192], [6.024, 8.019, 19.19], [0.002, 6.012, 19.192], [6.024, 4.005, 19.19], [4.017, 1.997, 19.192], [2.009, 8.019, 19.19], [4.017, 6.012, 19.192], [2.009, 4.005, 19.19], [2.01, 1.997, 20.828], [0.002, 8.019, 20.829], [2.01, 6.012, 20.828], [0.002, 4.005, 20.829], [6.024, 1.997, 20.828], [4.017, 8.019, 20.829], [6.024, 6.012, 20.828], [4.017, 4.005, 20.829], [8.031, 1.997, 21.468], [6.024, 8.019, 21.469], [8.031, 6.012, 21.468], [6.024, 4.004, 21.469], [4.017, 1.997, 21.468], [2.01, 8.019, 21.469], [4.017, 6.012, 21.468], [2.01, 4.004, 21.469], [1.006, 0.994, 22.49], [7.027, 7.015, 22.49], [1.006, 5.009, 22.49], [7.027, 3.0, 22.49], [5.021, 0.994, 22.49], [3.013, 7.015, 22.49], [5.021, 5.009, 22.49], [3.013, 3.0, 22.49], [7.028, 0.993, 23.148], [5.021, 7.016, 23.148], [7.028, 5.008, 23.148], [5.021, 3.001, 23.148], [3.013, 0.993, 23.148], [1.006, 7.016, 23.148], [3.013, 5.008, 23.148], [1.006, 3.001, 23.148]]}}, {"contact_face": "(010)", "contact_strains_percent": [-2.1, -2.2], "area_angstrom2": 80.6, "formula": "Al21As45B80Cr80Ga21", "electron_barrier_eV": 1.15, "hole_barrier_eV": 0.59, "interface_energy_J_per_m2": 2.32, "rough_electron_barriers_at_the_semiconductors_upper_and_lower_faces_from_the_field_in_its_middle_eV": [1.28, 1.03], "k_mesh": [4, 4, 1], "largest_force_eV_per_angstrom": 0.091, "relaxation_settled": true, "thickest_mixed_layer_angstrom": 0.0, "contact_atoms": 160, "contact_atoms_over_3.6_angstrom_from_the_semiconductors": 110, "structure_from_the_learned_potential": {"lattice_angstrom": [[4.015, 8.029, 0.0], [-8.029, 4.015, 0.0], [-1.128, -4.159, 39.907]], "species": ["Cr", "Cr", "Cr", "Cr", "Cr", "Cr", "Cr", "Cr", "Cr", "Cr", "B", "B", "B", "B", "B", "B", "B", "B", "B", "B", "B", "B", "B", "B", "B", "B", "B", "B", "B", "B", "Cr", "Cr", "Cr", "Cr", "Cr", "Cr", "Cr", "Cr", "Cr", "Cr", "As", "As", "As", "As", "As", "As", "As", "Al", "Al", "Al", "Al", "Al", "As", "As", "As", "As", "As", "Ga", "Ga", "Ga", "Ga", "Ga", "As", "As", "As", "As", "As", "Al", "Al", "Al", "Al", "Al", "As", "As", "As", "As", "As", "Ga", "Ga", "Ga", "Ga", "Ga", "As", "As", "As", "As", "As", "Al", "Al", "Al", "Al", "Al", "As", "As", "As", "As", "As", "Ga", "Ga", "Ga", "Ga", "Ga", "As", "As", "As", "As", "As", "Al", "Al", "Al", "Al", "Al", "As", "As", "As", "As", "As", "Ga", "Ga", "Ga", "Ga", "Al", "Ga", "Ga", "As", "As", "As", "Cr", "Cr", "Cr", "Cr", "Cr", "Cr", "Cr", "Cr", "Cr", "Cr", "B", "B", "B", "B", "B", "B", "B", "B", "B", "B", "B", "B", "B", "B", "B", "B", "B", "B", "B", "B", "Cr", "Cr", "Cr", "Cr", "Cr", "Cr", "Cr", "Cr", "Cr", "Cr", "Cr", "Cr", "Cr", "Cr", "Cr", "Cr", "Cr", "Cr", "Cr", "Cr", "B", "B", "B", "B", "B", "B", "B", "B", "B", "B", "B", "B", "B", "B", "B", "B", "B", "B", "B", "B", "Cr", "Cr", "Cr", "Cr", "Cr", "Cr", "Cr", "Cr", "Cr", "Cr", "Cr", "Cr", "Cr", "Cr", "Cr", "Cr", "Cr", "Cr", "Cr", "Cr", "B", "B", "B", "B", "B", "B", "B", "B", "B", "B", "B", "B", "B", "B", "B", "B", "B", "B", "B", "B", "Cr", "Cr", "Cr", "Cr", "Cr", "Cr", "Cr", "Cr", "Cr", "Cr"], "cartesian_positions_angstrom": [[-0.898, 4.111, -15.583], [-3.721, 4.51, -15.579], [-3.3, 7.335, -15.574], [-6.117, 7.735, -15.577], [-6.524, 4.918, -15.569], [-0.491, 6.931, -15.561], [2.312, 6.522, -15.562], [-1.312, 1.303, -15.558], [-2.896, 10.128, -15.555], [-0.101, 9.733, -15.54], [-2.1, 5.722, -14.944], [-4.112, 11.728, -14.93], [0.302, 2.51, -14.929], [-4.923, 6.126, -14.923], [-4.504, 8.941, -14.915], [-2.516, 2.901, -14.907], [0.707, 5.327, -14.91], [-5.316, 3.308, -14.89], [1.098, 8.128, -14.886], [-1.69, 8.529, -14.879], [-2.317, 4.318, -13.989], [-4.702, 7.521, -13.967], [0.093, 1.109, -13.96], [0.506, 3.918, -13.964], [-1.877, 7.097, -13.917], [-5.132, 4.748, -13.916], [-2.737, 1.527, -13.868], [0.9, 6.701, -13.867], [-4.29, 10.329, -13.862], [-1.492, 9.93, -13.842], [-3.495, 5.913, -13.321], [2.501, 7.935, -13.309], [-6.712, 3.55, -13.286], [-0.723, 5.45, -13.264], [-3.083, 8.659, -13.257], [-1.095, 2.753, -13.261], [2.133, 5.075, -13.254], [-3.94, 3.199, -13.222], [-6.347, 6.379, -13.224], [-0.279, 8.295, -13.194], [0.026, 0.951, -11.766], [-4.616, 7.545, -11.68], [0.603, 4.116, -11.617], [-2.38, 4.205, -11.589], [-5.432, 3.639, -11.258], [-1.725, 8.095, -11.247], [1.27, 8.142, -11.236], [1.878, 5.985, -10.192], [-5.894, 5.841, -10.108], [-2.071, 2.114, -9.946], [-2.004, 6.055, -9.88], [-1.916, 9.944, -9.677], [-4.125, 10.042, -8.657], [0.056, 2.046, -8.634], [0.029, 5.96, -8.516], [-4.021, 6.022, -8.494], [-3.936, 2.055, -8.335], [-0.035, 0.015, -7.19], [-4.049, 8.068, -7.137], [0.022, 3.976, -7.096], [0.034, 7.989, -7.062], [-4.014, 4.069, -6.993], [-6.078, 4.02, -5.683], [2.014, 4.012, -5.668], [2.04, 8.02, -5.668], [-1.974, 4.018, -5.648], [-2.024, 8.034, -5.698], [-2.007, 10.037, -4.256], [-6.022, 6.022, -4.256], [2.007, 6.022, -4.256], [-2.007, 2.007, -4.256], [-2.007, 6.022, -4.256], [0.0, 10.037, -2.844], [-4.015, 6.022, -2.844], [-4.015, 10.037, -2.844], [0.0, 2.007, -2.844], [0.0, 6.022, -2.844], [-4.015, 4.015, -1.422], [-4.015, 8.029, -1.422], [0.0, 0.0, -1.422], [0.0, 4.015, -1.422], [0.0, 8.029, -1.422], [-6.022, 4.015, 0.0], [2.007, 4.015, 0.0], [2.007, 8.029, 0.0], [-2.007, 4.015, 0.0], [-2.007, 8.029, 0.0], [-2.007, 10.037, 1.411], [-6.022, 6.022, 1.411], [2.007, 6.022, 1.411], [-2.007, 2.007, 1.411], [-2.007, 6.022, 1.411], [0.0, 10.037, 2.822], [-4.015, 6.022, 2.822], [-4.015, 10.037, 2.822], [0.0, 2.007, 2.822], [0.0, 6.022, 2.822], [-4.015, 4.015, 4.245], [-4.015, 8.029, 4.245], [0.0, 0.0, 4.245], [0.0, 4.015, 4.245], [0.0, 8.029, 4.245], [-5.984, 4.006, 5.632], [2.005, 4.055, 5.731], [2.007, 8.024, 5.638], [-1.998, 3.967, 5.741], [-2.048, 8.021, 5.646], [-5.941, 5.996, 7.054], [-2.029, 10.034, 7.058], [-2.07, 6.035, 7.082], [-2.059, 1.904, 7.164], [2.043, 6.111, 7.155], [0.104, 1.607, 8.419], [-0.091, 9.839, 8.43], [-0.076, 6.396, 8.443], [-3.962, 10.406, 8.43], [-4.019, 6.004, 8.645], [0.044, 3.999, 8.882], [-4.312, 4.599, 10.724], [-3.706, 7.367, 10.742], [-7.128, 4.974, 10.792], [-0.608, 9.793, 10.776], [-3.567, 10.185, 10.798], [-0.769, 6.996, 10.827], [-1.909, 1.149, 10.941], [-1.482, 4.21, 10.949], [1.52, 3.927, 10.952], [-5.846, 3.389, 12.43], [-2.22, 8.572, 12.445], [-3.005, 2.977, 12.506], [-5.457, 6.207, 12.522], [-0.233, 2.6, 12.539], [-2.621, 5.768, 12.536], [3.389, 7.789, 12.56], [-5.032, 8.976, 12.552], [0.584, 8.183, 12.57], [0.176, 5.344, 12.583], [-0.633, 9.796, 13.134], [1.79, 6.574, 13.16], [-3.419, 10.191, 13.158], [-4.247, 4.583, 13.16], [-7.049, 4.982, 13.174], [-3.827, 7.382, 13.171], [-1.028, 6.976, 13.19], [-1.828, 1.36, 13.225], [1.388, 3.773, 13.261], [-1.43, 4.177, 13.266], [-4.445, 3.169, 14.135], [-3.221, 11.597, 14.15], [-3.617, 8.79, 14.157], [-0.835, 8.394, 14.158], [-4.042, 5.981, 14.163], [1.184, 2.359, 14.189], [1.987, 7.975, 14.195], [1.596, 5.188, 14.206], [-1.631, 2.763, 14.207], [-1.232, 5.587, 14.208], [-2.023, 9.997, 14.811], [-5.64, 4.768, 14.82], [0.77, 9.596, 14.831], [-2.434, 7.19, 14.831], [-0.417, 1.157, 14.838], [3.206, 6.377, 14.839], [-2.847, 4.372, 14.839], [-5.228, 7.587, 14.845], [0.377, 6.784, 14.849], [-0.02, 3.97, 14.863], [-0.824, 8.389, 16.463], [-4.438, 3.168, 16.46], [-3.23, 11.6, 16.462], [1.987, 7.985, 16.469], [-4.034, 5.979, 16.464], [1.188, 2.365, 16.472], [-1.628, 2.766, 16.475], [-3.631, 8.791, 16.464], [1.588, 5.178, 16.476], [-1.227, 5.578, 16.476], [-2.028, 9.994, 17.098], [-5.64, 4.774, 17.101], [-0.421, 1.16, 17.107], [0.78, 9.592, 17.105], [-5.238, 7.585, 17.11], [-0.021, 3.971, 17.115], [-2.834, 4.372, 17.107], [3.194, 6.381, 17.108], [0.379, 6.782, 17.111], [-2.431, 7.184, 17.104], [-2.229, 8.589, 18.127], [-5.842, 3.369, 18.125], [3.393, 7.786, 18.13], [0.58, 8.188, 18.13], [-5.439, 6.178, 18.13], [-0.222, 2.565, 18.134], [-3.035, 2.967, 18.13], [-5.037, 8.99, 18.132], [0.179, 5.377, 18.136], [-2.633, 5.778, 18.131], [-3.431, 10.195, 18.764], [-7.045, 4.974, 18.766], [-1.828, 1.361, 18.767], [-0.624, 9.794, 18.764], [1.386, 3.77, 18.769], [-1.428, 4.172, 18.77], [-4.237, 4.573, 18.765], [1.786, 6.582, 18.768], [-1.026, 6.984, 18.767], [-3.834, 7.384, 18.766], [-2.229, 8.586, 20.406], [-5.841, 3.37, 20.405], [3.392, 7.786, 20.405], [0.581, 8.185, 20.406], [-5.439, 6.179, 20.407], [-0.221, 2.567, 20.409], [-3.03, 2.969, 20.407], [-5.038, 8.988, 20.407], [0.18, 5.375, 20.41], [-2.629, 5.777, 20.409], [-3.434, 10.193, 21.039], [-7.047, 4.976, 21.041], [-1.828, 1.362, 21.04], [-0.624, 9.792, 21.038], [1.384, 3.77, 21.045], [-1.426, 4.172, 21.047], [-4.236, 4.574, 21.042], [1.784, 6.579, 21.041], [-1.026, 6.98, 21.044], [-3.835, 7.382, 21.044], [-3.635, 8.788, 22.066], [-3.233, 11.6, 22.062], [1.985, 7.985, 22.061], [-0.825, 8.386, 22.062], [1.183, 2.366, 22.068], [-1.627, 2.767, 22.069], [-4.437, 3.169, 22.062], [1.584, 5.174, 22.069], [-1.226, 5.576, 22.074], [-4.035, 5.978, 22.07], [3.191, 6.38, 22.701], [-0.422, 1.163, 22.703], [0.782, 9.593, 22.699], [-2.028, 9.994, 22.701], [-0.021, 3.971, 22.713], [-2.83, 4.373, 22.711], [-5.641, 4.776, 22.705], [0.378, 6.78, 22.706], [-2.431, 7.181, 22.71], [-5.24, 7.582, 22.707]]}, "structure_relaxed_in_r2scan": {"lattice_angstrom": [[4.015, 8.029, 0.0], [-8.029, 4.015, 0.0], [-1.131, -4.15, 39.946]], "species": ["Cr", "Cr", "Cr", "Cr", "Cr", "Cr", "Cr", "Cr", "Cr", "Cr", "B", "B", "B", "B", "B", "B", "B", "B", "B", "B", "B", "B", "B", "B", "B", "B", "B", "B", "B", "B", "Cr", "Cr", "Cr", "Cr", "Cr", "Cr", "Cr", "Cr", "Cr", "Cr", "As", "As", "As", "As", "As", "As", "As", "Al", "Al", "Al", "Al", "Al", "As", "As", "As", "As", "As", "Ga", "Ga", "Ga", "Ga", "Ga", "As", "As", "As", "As", "As", "Al", "Al", "Al", "Al", "Al", "As", "As", "As", "As", "As", "Ga", "Ga", "Ga", "Ga", "Ga", "As", "As", "As", "As", "As", "Al", "Al", "Al", "Al", "Al", "As", "As", "As", "As", "As", "Ga", "Ga", "Ga", "Ga", "Ga", "As", "As", "As", "As", "As", "Al", "Al", "Al", "Al", "Al", "As", "As", "As", "As", "As", "Ga", "Ga", "Ga", "Ga", "Al", "Ga", "Ga", "As", "As", "As", "Cr", "Cr", "Cr", "Cr", "Cr", "Cr", "Cr", "Cr", "Cr", "Cr", "B", "B", "B", "B", "B", "B", "B", "B", "B", "B", "B", "B", "B", "B", "B", "B", "B", "B", "B", "B", "Cr", "Cr", "Cr", "Cr", "Cr", "Cr", "Cr", "Cr", "Cr", "Cr", "Cr", "Cr", "Cr", "Cr", "Cr", "Cr", "Cr", "Cr", "Cr", "Cr", "B", "B", "B", "B", "B", "B", "B", "B", "B", "B", "B", "B", "B", "B", "B", "B", "B", "B", "B", "B", "Cr", "Cr", "Cr", "Cr", "Cr", "Cr", "Cr", "Cr", "Cr", "Cr", "Cr", "Cr", "Cr", "Cr", "Cr", "Cr", "Cr", "Cr", "Cr", "Cr", "B", "B", "B", "B", "B", "B", "B", "B", "B", "B", "B", "B", "B", "B", "B", "B", "B", "B", "B", "B", "Cr", "Cr", "Cr", "Cr", "Cr", "Cr", "Cr", "Cr", "Cr", "Cr"], "cartesian_positions_angstrom": [[-0.896, 4.107, -15.626], [-3.723, 4.504, -15.615], [-3.292, 7.329, -15.611], [-6.114, 7.729, -15.622], [-6.515, 4.904, -15.607], [-0.493, 6.919, -15.586], [2.315, 6.515, -15.593], [-1.315, 1.289, -15.607], [-2.893, 10.126, -15.587], [-0.099, 9.719, -15.569], [-2.099, 5.715, -14.965], [-4.108, 11.719, -14.956], [0.305, 2.499, -14.965], [-4.92, 6.119, -14.956], [-4.493, 8.939, -14.94], [-2.518, 2.89, -14.949], [0.712, 5.32, -14.935], [-5.313, 3.299, -14.903], [1.096, 8.116, -14.898], [-1.683, 8.52, -14.886], [-2.315, 4.304, -14.015], [-4.696, 7.513, -14.002], [0.096, 1.106, -13.99], [0.504, 3.902, -14.007], [-1.865, 7.08, -13.921], [-5.125, 4.745, -13.945], [-2.747, 1.519, -13.899], [0.896, 6.691, -13.876], [-4.281, 10.323, -13.882], [-1.481, 9.926, -13.848], [-3.496, 5.905, -13.353], [2.513, 7.922, -13.337], [-6.719, 3.55, -13.314], [-0.701, 5.417, -13.301], [-3.071, 8.668, -13.296], [-1.116, 2.721, -13.341], [2.14, 5.069, -13.316], [-3.932, 3.184, -13.264], [-6.346, 6.388, -13.286], [-0.276, 8.283, -13.217], [0.016, 0.997, -11.805], [-4.561, 7.502, -11.725], [0.705, 4.2, -11.566], [-2.347, 4.169, -11.607], [-5.421, 3.656, -11.253], [-1.736, 8.139, -11.224], [1.288, 8.093, -11.232], [1.859, 6.002, -10.084], [-5.916, 5.852, -10.133], [-2.079, 2.08, -9.944], [-2.019, 6.069, -9.912], [-1.925, 9.971, -9.682], [-4.122, 10.041, -8.614], [0.051, 2.035, -8.617], [-0.017, 5.974, -8.483], [-4.038, 6.018, -8.506], [-3.94, 2.05, -8.326], [-0.03, 0.02, -7.165], [-4.049, 8.051, -7.124], [0.006, 3.968, -7.084], [0.017, 7.995, -7.042], [-4.008, 4.074, -6.994], [-6.068, 4.021, -5.678], [2.008, 4.014, -5.666], [2.032, 8.02, -5.663], [-1.982, 4.018, -5.638], [-2.034, 8.036, -5.686], [-2.007, 10.037, -4.256], [-6.022, 6.022, -4.256], [2.007, 6.022, -4.256], [-2.007, 2.007, -4.256], [-2.007, 6.022, -4.256], [0.0, 10.037, -2.844], [-4.015, 6.022, -2.844], [-4.015, 10.037, -2.844], [0.0, 2.007, -2.844], [0.0, 6.022, -2.844], [-4.015, 4.015, -1.422], [-4.015, 8.029, -1.422], [0.0, 0.0, -1.422], [0.0, 4.015, -1.422], [0.0, 8.029, -1.422], [-6.022, 4.015, 0.0], [2.007, 4.015, 0.0], [2.007, 8.029, 0.0], [-2.007, 4.015, 0.0], [-2.007, 8.029, 0.0], [-2.007, 10.037, 1.411], [-6.022, 6.022, 1.411], [2.007, 6.022, 1.411], [-2.007, 2.007, 1.411], [-2.007, 6.022, 1.411], [0.0, 10.037, 2.822], [-4.015, 6.022, 2.822], [-4.015, 10.037, 2.822], [0.0, 2.007, 2.822], [0.0, 6.022, 2.822], [-4.015, 4.015, 4.245], [-4.015, 8.029, 4.245], [0.0, 0.0, 4.245], [0.0, 4.015, 4.245], [0.0, 8.029, 4.245], [-5.991, 4.006, 5.62], [2.004, 4.048, 5.715], [2.003, 8.02, 5.634], [-2.0, 3.962, 5.718], [-2.037, 8.027, 5.647], [-5.926, 5.996, 7.051], [-2.014, 10.042, 7.062], [-2.076, 6.024, 7.068], [-2.062, 1.904, 7.154], [2.06, 6.097, 7.14], [0.111, 1.632, 8.415], [-0.069, 10.096, 8.462], [-0.071, 6.334, 8.428], [-3.962, 10.379, 8.424], [-4.007, 6.02, 8.656], [0.031, 3.985, 8.922], [-4.342, 4.529, 10.668], [-3.663, 7.386, 10.717], [-7.136, 4.942, 10.765], [-0.637, 9.787, 10.773], [-3.618, 10.17, 10.782], [-0.696, 7.014, 10.789], [-1.956, 1.116, 10.893], [-1.516, 4.205, 10.951], [1.55, 3.927, 10.948], [-5.852, 3.382, 12.456], [-2.223, 8.574, 12.472], [-3.011, 2.974, 12.517], [-5.457, 6.201, 12.513], [-0.233, 2.6, 12.552], [-2.619, 5.77, 12.531], [3.383, 7.799, 12.546], [-5.036, 8.974, 12.56], [0.585, 8.185, 12.57], [0.178, 5.342, 12.574], [-0.635, 9.795, 13.138], [1.789, 6.576, 13.158], [-3.428, 10.193, 13.147], [-4.246, 4.582, 13.145], [-7.05, 4.978, 13.166], [-3.83, 7.381, 13.167], [-1.026, 6.98, 13.177], [-1.825, 1.36, 13.2], [1.387, 3.772, 13.236], [-1.43, 4.178, 13.245], [-4.445, 3.173, 14.13], [-3.225, 11.596, 14.146], [-3.62, 8.789, 14.153], [-0.837, 8.393, 14.157], [-4.04, 5.977, 14.153], [1.185, 2.359, 14.179], [1.988, 7.979, 14.185], [1.592, 5.185, 14.194], [-1.632, 2.762, 14.194], [-1.23, 5.588, 14.195], [-2.023, 9.997, 14.812], [-5.639, 4.768, 14.816], [0.769, 9.596, 14.831], [-2.437, 7.191, 14.83], [-0.416, 1.156, 14.837], [3.202, 6.379, 14.833], [-2.844, 4.373, 14.838], [-5.231, 7.582, 14.843], [0.378, 6.785, 14.842], [-0.022, 3.97, 14.862], [-0.825, 8.389, 16.45], [-4.439, 3.168, 16.442], [-3.233, 11.599, 16.449], [1.987, 7.989, 16.457], [-4.036, 5.979, 16.45], [1.187, 2.368, 16.456], [-1.628, 2.766, 16.458], [-3.633, 8.792, 16.448], [1.585, 5.176, 16.461], [-1.228, 5.576, 16.46], [-2.029, 9.994, 17.104], [-5.64, 4.775, 17.105], [-0.421, 1.162, 17.111], [0.78, 9.593, 17.11], [-5.238, 7.586, 17.114], [-0.021, 3.971, 17.12], [-2.834, 4.372, 17.111], [3.192, 6.382, 17.112], [0.38, 6.782, 17.114], [-2.431, 7.184, 17.109], [-2.23, 8.59, 18.128], [-5.842, 3.37, 18.125], [3.393, 7.786, 18.131], [0.579, 8.188, 18.132], [-5.439, 6.179, 18.132], [-0.222, 2.565, 18.137], [-3.035, 2.968, 18.131], [-5.037, 8.991, 18.132], [0.179, 5.378, 18.137], [-2.632, 5.779, 18.133], [-3.432, 10.195, 18.762], [-7.044, 4.977, 18.763], [-1.83, 1.363, 18.767], [-0.625, 9.796, 18.762], [1.385, 3.77, 18.767], [-1.429, 4.173, 18.77], [-4.237, 4.573, 18.764], [1.786, 6.58, 18.765], [-1.025, 6.983, 18.766], [-3.833, 7.384, 18.763], [-2.229, 8.587, 20.415], [-5.842, 3.369, 20.411], [3.392, 7.786, 20.414], [0.581, 8.186, 20.411], [-5.441, 6.18, 20.417], [-0.223, 2.567, 20.419], [-3.03, 2.969, 20.414], [-5.038, 8.988, 20.414], [0.177, 5.376, 20.418], [-2.628, 5.778, 20.42], [-3.432, 10.194, 21.043], [-7.046, 4.977, 21.045], [-1.827, 1.363, 21.046], [-0.622, 9.793, 21.042], [1.383, 3.77, 21.049], [-1.427, 4.173, 21.057], [-4.234, 4.575, 21.048], [1.785, 6.579, 21.043], [-1.026, 6.98, 21.051], [-3.833, 7.383, 21.05], [-3.632, 8.789, 22.068], [-3.231, 11.6, 22.063], [1.985, 7.984, 22.062], [-0.824, 8.388, 22.066], [1.183, 2.366, 22.071], [-1.627, 2.766, 22.076], [-4.435, 3.17, 22.066], [1.584, 5.175, 22.069], [-1.226, 5.577, 22.082], [-4.034, 5.978, 22.073], [3.19, 6.38, 22.716], [-0.423, 1.16, 22.724], [0.782, 9.592, 22.718], [-2.025, 9.997, 22.719], [-0.02, 3.973, 22.736], [-2.832, 4.37, 22.737], [-5.64, 4.777, 22.726], [0.379, 6.782, 22.722], [-2.429, 7.184, 22.733], [-5.239, 7.581, 22.726]]}}, {"contact_face": "(110)", "contact_strains_percent": [2.4, -2.1], "area_angstrom2": 48.4, "formula": "Al12As29B32Cr40Ga12", "electron_barrier_eV": 0.52, "hole_barrier_eV": 1.22, "interface_energy_J_per_m2": 2.37, "k_mesh": [6, 4, 1], "largest_force_eV_per_angstrom": 0.109, "relaxation_settled": true, "thickest_mixed_layer_angstrom": 0.0, "contact_atoms": 72, "contact_atoms_over_3.6_angstrom_from_the_semiconductors": 46, "structure_from_the_learned_potential": {"lattice_angstrom": [[4.015, 4.015, 0.0], [-8.029, 4.015, 0.0], [-0.647, -1.393, 37.564]], "species": ["Cr", "Cr", "Cr", "Cr", "B", "B", "B", "B", "B", "B", "B", "B", "Cr", "Cr", "Cr", "Cr", "Cr", "Cr", "Cr", "Cr", "As", "As", "As", "As", "Al", "Al", "Al", "As", "As", "As", "Ga", "Ga", "Ga", "As", "As", "As", "Al", "Al", "Al", "As", "As", "As", "Ga", "Ga", "Ga", "As", "As", "As", "Al", "Al", "Al", "As", "As", "As", "Ga", "Ga", "Ga", "As", "As", "As", "Al", "Al", "Al", "As", "As", "As", "Ga", "Ga", "Ga", "As", "As", "As", "As", "Cr", "Cr", "Cr", "Cr", "Cr", "Cr", "Cr", "Cr", "B", "B", "B", "B", "B", "B", "B", "B", "Cr", "Cr", "Cr", "Cr", "Cr", "Cr", "Cr", "Cr", "B", "B", "B", "B", "B", "B", "B", "B", "Cr", "Cr", "Cr", "Cr", "Cr", "Cr", "Cr", "Cr", "B", "B", "B", "B", "B", "B", "B", "B", "Cr", "Cr", "Cr", "Cr"], "cartesian_positions_angstrom": [[-2.216, 2.215, -15.668], [-0.206, 4.222, -15.661], [-3.227, 7.251, -15.644], [-5.234, 5.239, -15.645], [-3.753, 3.756, -14.896], [-1.736, 5.764, -14.892], [1.299, 2.72, -14.854], [-0.721, 0.714, -14.842], [-3.413, 5.438, -14.545], [-0.401, 2.401, -14.52], [1.598, 4.423, -14.514], [-5.428, 3.429, -14.502], [-1.943, 3.948, -13.821], [0.074, 5.956, -13.788], [-6.96, 4.947, -13.733], [-4.912, 6.926, -13.716], [0.504, 3.502, -13.042], [-4.506, 4.55, -13.04], [-1.526, 1.52, -13.028], [-2.516, 6.52, -13.016], [-3.049, 3.127, -11.798], [-0.966, 4.901, -11.796], [2.287, 3.702, -11.46], [-6.257, 4.315, -11.416], [-1.966, 1.782, -10.035], [-2.034, 6.24, -10.012], [2.008, 2.027, -9.757], [-4.004, 2.011, -8.584], [-0.064, 2.062, -8.51], [-3.951, 5.978, -8.506], [-4.011, 8.035, -7.102], [-3.967, 3.972, -7.085], [-0.046, 4.068, -7.084], [-6.007, 4.015, -5.694], [1.997, 4.014, -5.695], [-2.006, 4.015, -5.643], [-2.007, 6.022, -4.256], [2.007, 2.007, -4.256], [-2.007, 2.007, -4.256], [0.0, 6.022, -2.844], [-4.015, 6.022, -2.844], [0.0, 2.007, -2.844], [-4.015, 4.015, -1.422], [0.0, 0.0, -1.422], [0.0, 4.015, -1.422], [-6.022, 4.015, 0.0], [2.007, 4.015, 0.0], [-2.007, 4.015, 0.0], [-2.007, 6.022, 1.411], [2.007, 2.007, 1.411], [-2.007, 2.007, 1.411], [0.0, 6.022, 2.822], [-4.015, 6.022, 2.822], [0.0, 2.007, 2.822], [-4.015, 4.015, 4.245], [0.0, 0.0, 4.245], [0.0, 4.015, 4.245], [-6.019, 4.023, 5.7], [2.009, 4.011, 5.648], [-2.01, 3.997, 5.7], [1.96, 2.049, 7.078], [-1.966, 1.957, 7.079], [-2.007, 6.017, 7.089], [-4.061, 6.08, 8.488], [0.043, 5.934, 8.496], [-0.005, 2.012, 8.566], [-4.001, 4.0, 9.721], [-7.792, 3.986, 9.985], [-0.238, 4.04, 10.039], [-5.715, 3.776, 11.415], [-2.352, 4.223, 11.474], [-1.098, 0.981, 11.818], [1.123, 2.953, 11.818], [-3.5, 7.466, 13.035], [-0.485, 4.468, 13.036], [-5.478, 5.49, 13.053], [-2.509, 2.466, 13.054], [-3.106, 5.086, 13.73], [-5.081, 3.035, 13.742], [-0.06, 2.044, 13.803], [1.947, 4.04, 13.842], [-6.601, 4.569, 14.516], [-1.593, 3.566, 14.524], [0.401, 5.581, 14.534], [-4.594, 6.584, 14.561], [-1.288, 5.263, 14.855], [-3.295, 3.266, 14.866], [-0.249, 0.232, 14.906], [1.754, 2.23, 14.91], [-4.791, 4.762, 15.66], [-2.78, 6.771, 15.66], [-1.793, 1.762, 15.676], [0.213, 3.766, 15.68], [-4.337, 2.296, 16.469], [0.688, 1.291, 16.479], [-2.327, 4.305, 16.468], [2.695, 3.302, 16.49], [-5.861, 3.826, 17.248], [-0.847, 2.823, 17.254], [-3.853, 5.832, 17.249], [1.16, 4.831, 17.255], [-3.533, 7.52, 17.608], [-2.539, 2.508, 17.605], [-5.541, 5.513, 17.607], [-0.53, 4.515, 17.606], [-1.058, 1.028, 18.393], [-4.069, 4.039, 18.391], [0.949, 3.034, 18.394], [-2.061, 6.047, 18.391], [0.42, 5.572, 19.184], [-6.606, 4.569, 19.186], [-1.588, 3.566, 19.183], [-4.597, 6.576, 19.188], [-5.132, 3.097, 19.971], [-0.108, 2.084, 19.972], [-3.124, 5.104, 19.971], [1.899, 4.093, 19.971], [-2.804, 6.792, 20.33], [-1.799, 1.769, 20.322], [-4.813, 4.785, 20.329], [0.207, 3.776, 20.323], [-0.32, 0.286, 21.11], [-3.328, 3.303, 21.091], [1.689, 2.296, 21.11], [-1.325, 5.311, 21.1]]}, "structure_relaxed_in_r2scan": {"lattice_angstrom": [[4.015, 4.015, 0.0], [-8.029, 4.015, 0.0], [-0.63, -1.404, 37.566]], "species": ["Cr", "Cr", "Cr", "Cr", "B", "B", "B", "B", "B", "B", "B", "B", "Cr", "Cr", "Cr", "Cr", "Cr", "Cr", "Cr", "Cr", "As", "As", "As", "As", "Al", "Al", "Al", "As", "As", "As", "Ga", "Ga", "Ga", "As", "As", "As", "Al", "Al", "Al", "As", "As", "As", "Ga", "Ga", "Ga", "As", "As", "As", "Al", "Al", "Al", "As", "As", "As", "Ga", "Ga", "Ga", "As", "As", "As", "Al", "Al", "Al", "As", "As", "As", "Ga", "Ga", "Ga", "As", "As", "As", "As", "Cr", "Cr", "Cr", "Cr", "Cr", "Cr", "Cr", "Cr", "B", "B", "B", "B", "B", "B", "B", "B", "Cr", "Cr", "Cr", "Cr", "Cr", "Cr", "Cr", "Cr", "B", "B", "B", "B", "B", "B", "B", "B", "Cr", "Cr", "Cr", "Cr", "Cr", "Cr", "Cr", "Cr", "B", "B", "B", "B", "B", "B", "B", "B", "Cr", "Cr", "Cr", "Cr"], "cartesian_positions_angstrom": [[-2.231, 2.218, -15.666], [-0.21, 4.229, -15.659], [-3.23, 7.254, -15.632], [-5.243, 5.241, -15.638], [-3.754, 3.754, -14.885], [-1.732, 5.762, -14.888], [1.302, 2.719, -14.841], [-0.72, 0.711, -14.833], [-3.425, 5.45, -14.529], [-0.4, 2.398, -14.505], [1.596, 4.425, -14.502], [-5.421, 3.417, -14.495], [-1.949, 3.959, -13.81], [0.087, 5.941, -13.764], [-6.935, 4.918, -13.731], [-4.927, 6.94, -13.713], [0.501, 3.503, -13.037], [-4.529, 4.548, -13.039], [-1.532, 1.538, -13.03], [-2.496, 6.509, -13.018], [-3.038, 3.162, -11.783], [-0.972, 4.873, -11.783], [2.344, 3.682, -11.467], [-6.295, 4.314, -11.412], [-1.953, 1.766, -10.067], [-2.045, 6.246, -10.039], [2.01, 2.021, -9.769], [-4.003, 1.999, -8.588], [-0.061, 2.047, -8.502], [-3.951, 5.978, -8.498], [-4.011, 8.028, -7.099], [-3.962, 3.962, -7.095], [-0.049, 4.058, -7.093], [-6.004, 4.014, -5.688], [1.994, 4.014, -5.688], [-2.006, 4.014, -5.636], [-2.007, 6.022, -4.256], [2.007, 2.007, -4.256], [-2.007, 2.007, -4.256], [0.0, 6.022, -2.844], [-4.015, 6.022, -2.844], [0.0, 2.007, -2.844], [-4.015, 4.015, -1.422], [0.0, 0.0, -1.422], [0.0, 4.015, -1.422], [-6.022, 4.015, 0.0], [2.007, 4.015, 0.0], [-2.007, 4.015, 0.0], [-2.007, 6.022, 1.411], [2.007, 2.007, 1.411], [-2.007, 2.007, 1.411], [0.0, 6.022, 2.822], [-4.015, 6.022, 2.822], [0.0, 2.007, 2.822], [-4.015, 4.015, 4.245], [0.0, 0.0, 4.245], [0.0, 4.015, 4.245], [-6.023, 4.029, 5.686], [2.007, 4.011, 5.636], [-2.008, 3.995, 5.686], [1.952, 2.053, 7.087], [-1.961, 1.954, 7.086], [-2.006, 6.02, 7.081], [-4.053, 6.09, 8.468], [0.036, 5.939, 8.474], [-0.007, 2.018, 8.58], [-3.996, 4.008, 9.708], [-7.766, 3.964, 10.028], [-0.26, 4.076, 10.086], [-5.676, 3.734, 11.422], [-2.398, 4.294, 11.497], [-1.141, 0.998, 11.796], [1.155, 2.947, 11.8], [-3.515, 7.492, 13.021], [-0.466, 4.46, 13.032], [-5.471, 5.478, 13.048], [-2.511, 2.471, 13.046], [-3.1, 5.072, 13.727], [-5.114, 3.062, 13.741], [-0.074, 2.057, 13.768], [1.96, 4.035, 13.82], [-6.612, 4.581, 14.498], [-1.59, 3.568, 14.508], [0.396, 5.584, 14.511], [-4.578, 6.578, 14.543], [-1.291, 5.266, 14.839], [-3.296, 3.27, 14.852], [-0.25, 0.239, 14.894], [1.753, 2.23, 14.894], [-4.787, 4.758, 15.648], [-2.776, 6.774, 15.644], [-1.785, 1.762, 15.668], [0.215, 3.76, 15.671], [-4.332, 2.288, 16.454], [0.694, 1.288, 16.466], [-2.322, 4.3, 16.453], [2.702, 3.297, 16.473], [-5.852, 3.82, 17.244], [-0.839, 2.818, 17.254], [-3.844, 5.826, 17.247], [1.166, 4.826, 17.251], [-3.529, 7.517, 17.606], [-2.532, 2.504, 17.601], [-5.536, 5.511, 17.603], [-0.527, 4.51, 17.605], [-1.047, 1.021, 18.39], [-4.058, 4.036, 18.385], [0.961, 3.031, 18.393], [-2.052, 6.043, 18.389], [0.424, 5.573, 19.182], [-6.602, 4.567, 19.184], [-1.586, 3.562, 19.183], [-4.593, 6.572, 19.191], [-5.124, 3.093, 19.969], [-0.1, 2.08, 19.972], [-3.117, 5.099, 19.97], [1.905, 4.088, 19.971], [-2.801, 6.79, 20.332], [-1.793, 1.765, 20.322], [-4.808, 4.783, 20.329], [0.213, 3.773, 20.321], [-0.316, 0.281, 21.121], [-3.322, 3.299, 21.1], [1.697, 2.29, 21.12], [-1.315, 5.31, 21.107]]}}], "notes_on_the_results": {"notes": ["in cells 1 and 3 the two interfaces together are rich in the semiconductor's anions, as the search could choose among a face's endings and add atoms; a real contact with fewer to draw on could have another barrier", "the search could add or remove atoms at the chemical potentials given, as if from a reservoir, and the interface energy includes what that gained; had the two crystals been their only source, with pure elements left over or the alloy's proportions shifted, the same cells would give 2.69 J/m², or less if those elements reacted in turn", "along (001) this ordered alloy is a stack of pure planes, and the search tried only three of each face's four endings, so which parent compound's layer meets the contact, and a surplus of up to a plane, may come from that limit or from only a slight preference"]}, "run_times": ["structure search with the learned potential PET-MAD, 5 runs (125 to 247 atoms): 832 to 1,421 s each on 16 vCPUs (AMD EPYC).", "r²SCAN relaxation in our DFT code, 3 runs (125 to 247 atoms): 149 to 855 s each on 16 vCPUs (AMD EPYC, Intel Xeon).", "r²SCAN single point in our DFT code (196 atoms): 1,347 s on 16 vCPUs (Intel Xeon).", "r²SCAN single point in our DFT code (247 atoms): 290 s on 60 vCPUs (AMD EPYC).", "r²SCAN single point in our DFT code (125 atoms): 240 s on 16 vCPUs (Intel Xeon)."]}